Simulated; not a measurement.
{"formula": "Tl2PdCl4", "space_group": "P4/mmm", "property": "orbital make-up of the electronic states", "method": {"name": "r²SCAN+rVV10, with Löwdin's projections of the states", "program": "our DFT code", "known_error": "In our tests on 61 crystals, our DFT code and VASP agreed within 0.05 eV on a centre and 1 point on a share nine times in ten, but another choice of orbitals often changes a share by 10 to 60% of itself, and typically moves a centre by 0.1 eV, or by 0.3 for an early metal's d and 0.7 for a metal's p."}, "notes": ["Our DFT code projects the states on free atoms' orbitals, made orthogonal by Löwdin's method, and our own script averages over energy, so counts and shares are approximate.", "A shell's centre is the mean energy of the middle 80% of its filled states, over all its element's atoms, and its marks are the means around their 10% and 90% points. Its count includes its share of the bonds, so a formally empty shell has one too.", "Energies are from the valence-band top, and states are counted down to −12 eV, or −17 for Tl 6s, Tl 6p and Cl 3p. A shell may have gaps between its marks, so its centre is a mean and needn't be a level. Weight in a distant band can pull a mark far out, and the centre too.", "The shares of the highest filled and the lowest empty state are means over any states that are degenerate with them. Those within 0.3 eV can differ, since a flatter band nearby can outweigh that state.", "The rest of the states lies in shells that aren't named, such as most elements' outer s, or in no orbital, as between the atoms. Most metals' empty p shells aren't projected on, so their neighbours' counts and shares take in part of that weight.", "These states are calculated without spin–orbit coupling, which would split Tl 6p."], "caution": "The crystal's structure or ground state is in some doubt; see the notes after the results.", "structure": {"cell": {"a": 7.081, "c": 4.136}, "sites": [["Tl", "2e", 0, 0.5, 0.5], ["Pd", "1a", 0, 0, 0], ["Cl", "4j", 0.2312, 0.2312, 0]], "relaxed_in": "r²SCAN+rVV10", "starting_structure": "a measured one from the Crystallography Open Database"}, "values": {"filled_shells": {"Tl 6s": {"electrons_per_atom": 2.0, "centre_eV": -3.59, "lower_mark_eV": -5.4, "upper_mark_eV": -0.9}, "Tl 6p": {"electrons_per_atom": 0.7, "centre_eV": null, "lower_mark_eV": null, "upper_mark_eV": -1.3}, "Pd 4d": {"electrons_per_atom": 8.8, "centre_eV": -2.19, "lower_mark_eV": -5.0, "upper_mark_eV": -0.8}, "Cl 3p": {"electrons_per_atom": 5.4, "centre_eV": -3.02, "lower_mark_eV": -5.0, "upper_mark_eV": -1.1}}, "shares_within_0.3_eV_of_the_valence_band_top_percent": {"Cl 3p": 50, "Tl 6s": 27, "Pd 4d": 21, "Tl 6p": 2, "the rest": 1}, "shares_within_0.3_eV_of_the_conduction_band_bottom_percent": {"Pd 4d": 45, "Cl 3p": 42, "Tl 6p": 5, "the rest": 8}, "shares_of_the_highest_filled_state_percent": {"Cl 3p": 51, "Tl 6s": 29, "Pd 4d": 19, "the rest": 1}, "shares_of_the_lowest_empty_state_percent": {"Pd 4d": 45, "Cl 3p": 35, "Tl 6p": 10, "the rest": 10}}, "ground_state": {"method": "r²SCAN+rVV10", "program": "our DFT code", "energy_above_hull_meV_per_atom": 11, "magnetic_order": "none"}, "notes_on_the_results": {"notes": ["Part of Tl 6p lies far down, among the s bands, which pull its lower mark down to −15.4 eV, and can pull its centre too, which comes out at −5.52 eV, so neither is given as a value.", "The remaining notes are on the crystal's structure and ground state.", "Its volume ends 6% smaller than in the measured structure from which it began, which is beyond the usual error.", "In our tests on compounds of Rh, Ir, Pd, Pt or Au with oxygen or a halogen, so narrow a gap in r²SCAN+rVV10 was typically 45 to 65% narrower than HSE06's, which may itself be too wide."]}, "run_times": {"this_property": ["Our DFT code, r²SCAN+rVV10 single point with density of states (7 atoms, 112 k-points, 896-point k-mesh for the density of states): 11 s on 16 vCPUs (AMD EPYC)."]}}